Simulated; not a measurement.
{"formula": "Tl2Sn2S5", "space_group": "C2/c", "property": "effective masses", "method": {"name": "r²SCAN+rVV10 without spin–orbit coupling or phonons, as the bare bands' conductivity masses, averaged over each edge's carriers at 300 K", "program": "The DFT code and BoltzTraP2 26.3.1", "known_error": "In our tests against HSE06 with spin–orbit coupling, r²SCAN's mean masses were 8% off for the electrons of 12 semiconductors and 13% off for the holes of nine, which were mostly too light."}, "notes": ["A carrier's mass is the harmonic mean over directions.", "The distance to the next band is the least at one k-point, among the states within 0.1 eV of the edge.", "Spin–orbit coupling on its heavy atoms can change the masses markedly.", "Coordinates of k are in the reciprocal axes of the conventional cell.", "The remaining notes are on the crystal's structure and ground state.", "The gap in r²SCAN+rVV10 is typically 20 to 30% too narrow, by our tests."], "caution": "Some of these results are doubtful; see the notes after them.", "structure": {"cell": {"a": 11.127, "b": 7.659, "c": 11.554, "beta": 108.38}, "sites": [["Tl", "8f", 0.2205, 0.3263, 0.317], ["Sn", "8f", 0.0934, 0.1577, 0.941], ["S", "4e", 0, 0.674, 0.25], ["S", "8f", 0.0128, 0.1398, 0.1155], ["S", "8f", 0.1962, 0.4515, 0.0396]], "relaxed_in": "r²SCAN+rVV10", "starting_structure": "a measured one from the Crystallography Open Database"}, "values": {"electron_mass_mₑ": 0.85, "electron_masses_by_direction_mₑ": {"at 4° from c": 0.36, "at 4° from the normal to the bc plane": 2.2, "along b": 3.0}, "electron_density_of_states_mass_mₑ": 1.7, "effective_density_of_conduction_states_at_300_K_per_cm3": 5.6e+19, "conduction_bottom_at": "near k = (0, 0.18, 0)", "distance_to_the_next_conduction_band_eV": 0.17, "hole_mass_mₑ": 1.0, "hole_masses_by_direction_mₑ": {"at 8° from c": 0.5, "along b": 1.4, "at 8° from the normal to the bc plane": 4.4}, "hole_density_of_states_mass_mₑ": 2.9, "effective_density_of_valence_states_at_300_K_per_cm3": 1.2e+20, "valence_top_at": "near k = (0, 0.43, 0)", "distance_to_the_next_valence_band_eV": 0.08}, "ground_state": {"method": "r²SCAN+rVV10", "program": "dft", "energy_above_hull_meV_per_atom": 10, "magnetic_order": "none"}, "notes_on_the_results": {"notes": ["HSE06 puts the valence top at zone-boundary point k = (1, 0, 0), so the holes' masses may differ from these."]}, "run_times": {"this_property": ["r²SCAN+rVV10 single point with band energies, 6 runs (18 atoms, 24 k-points): from 9 s (bands at 39 k-points) to 37 s (bands at 261 k-points) on 16 vCPUs (AMD EPYC), summing to 2.7 min.", "r²SCAN+rVV10 single point with band energies (18 atoms, 24 k-points, bands at 2 k-points): 14 s on 4 vCPUs (AMD EPYC).", "BoltzTraP2, band interpolation and Boltzmann transport (18 atoms, 6 bands, 791 irreducible k-points): 21 s on 4 vCPUs (Intel Xeon).", "Together these used 46 vCPU-minutes."]}}